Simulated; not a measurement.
{"formula": "Ca2PdSb", "space_group": "P2_1/m", "property": "magnetic ground state among collinear orders", "method": {"name": "r²SCAN+rVV10", "program": "dft", "known_error": "On metals with no moment on V to Ni or in an f shell in our tests, it told rightly whether a magnet has a net moment or is an antiferromagnet in 4 of 7, gave moments to 7 of 18 that have no magnetic order, and made weak magnets' moments several times too large. Its competing phases and elements may have used any of our builds. Put on one zero, their energies agreed within 0.13 meV per atom in nine of ten, but about one magnetic run in fifty ended in another state."}, "notes": ["The moments are spins alone, and a site's is that within a sphere whose radius is about 0.4 of its atom's shortest bond.", "A label such as Ca2 counts that element's sites, in the structure's order.", "The values leave out spin–orbit coupling.", "This is the lowest state found from two collinear starts."], "caution": "Some of these results are doubtful; see the notes after them.", "structure": {"cell": {"a": 5.947, "b": 4.597, "c": 8.222, "beta": 110.08}, "sites": [["Ca", "2e", 0.1908, 0.25, 0.4206], ["Ca", "2e", 0.7265, 0.25, 0.9342], ["Pd", "2e", 0.1662, 0.25, 0.7862], ["Sb", "2e", 0.6324, 0.25, 0.289]], "relaxed_in": "r²SCAN+rVV10", "starting_structure": "a calculated one from the Alexandria database"}, "values": {"magnetic_order": "ferromagnetic", "kind_of_order_is_decided_in_this_method": false, "net_moment_μB_per_formula_unit": 0.37, "magnetisation_T": 0.041, "site_moments_μB": {"Ca2": 0.04, "Sb": 0.03}, "spin_polarisation_at_fermi_level_percent": -17}, "ground_state": {"method": "r²SCAN+rVV10", "program": "dft", "energy_above_hull_meV_per_atom": 126}, "notes_on_the_results": {"notes": ["The polarisation is averaged over about 0.1 eV, and is negative since it favours the minority spin.", "The magnetic order is undecided, since no order with opposed spins was tried. The values are for parallel spins. DFT often gives a metal weak moments that the real one lacks, so this one's may not be real.", "Its states at the Fermi level have no value with spin–orbit coupling, since the ground state and the further runs with it and without it don't all have the same net moment, which may or may not be the coupling's doing."]}}